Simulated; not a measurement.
{"series": "BH2Br*, on the clean faces of conductors", "what_changes": "the face", "about": "These values are gathered from the members' own records, and the series may have further members that aren't given here. A pair of members is compared in the methods that have both. The methods disagree on it if two put it in opposite orders, each by more than any stated margin, and it's otherwise too close to tell if one is within that margin. Signs are counted likewise. A percentage is null where the mean size is within the margin. Agreement between methods doesn't show that they're right.", "quantities": [{"quantity": "the energy of BH2Br(g) → BH2Br*, in eV", "methods_and_checks": ["Plane-wave PAW DFT. rev-vdW-DF2 made the structures and vibrations, from starts that learned potentials proposed, and r²SCAN+rVV10, optB88-vdW and RPBE are single points on those structures. optB88-vdW is close kin to rev-vdW-DF2, so their agreement shows little, and RPBE has no dispersion, so it binds large fragments too weakly. A star marks what is adsorbed. Each fragment is alone in its cell on a clean face, where a film that grows is crowded and rough. Energies are electronic, with no zero-point energy unless they say so. Against 9 binding energies of H, O and small molecules on Ru, Rh and Ir, derived from measurements, the mean absolute error was 0.33 eV (29% of the mean size) in rev-vdW-DF2, 0.49 (43%) in r²SCAN+rVV10, 0.33 (29%) in optB88-vdW and 0.29 (25%) in RPBE. In rev-vdW-DF2, all of them were too strong. RPBE's error is mostly that of NH₃ and two alkanes, which it binds too weakly or not at all. In rev-vdW-DF2, 7 differences between them of over 0.2 eV (0.61 on average) were 25% off, and 100% had the right sign. So rev-vdW-DF2 missed our pass mark (0.2 eV and 25%, with differences under 50% off and 85% right in sign). Trends between faces are barely tested. No measured case had a halogen, a precursor or a large ligand, or was on Mo or a compound."], "members": [{"member": "Mo(110)", "note": "In DFT 1 of its 3 starts didn't stay whole, and the lowest of those became BH2* + Br*, so this minimum may be a high and short-lived one, whose energy is no guide to how strongly the face binds it.", "rev-vdW-DF2": -2.94, "r²SCAN+rVV10": -3.19, "optB88-vdW": -2.82, "RPBE": -2.16}, {"member": "Mo(321)", "note": "In DFT 2 of its 5 starts didn't stay whole, and the lowest of those became BH2* + Br*, so this minimum may be a high and short-lived one, whose energy is no guide to how strongly the face binds it.", "rev-vdW-DF2": -2.95, "r²SCAN+rVV10": -3.22, "optB88-vdW": -2.8, "RPBE": -2.01}, {"member": "W(110)", "rev-vdW-DF2": -3.08, "r²SCAN+rVV10": -3.43, "optB88-vdW": -2.91, "RPBE": -2.31}], "agreement": {"margin": 0.05, "all methods but RPBE": {"on_each_member's_sign": {"agree": 3, "disagree": 0}, "on_each_pair's_order": {"agree": 2, "disagree": 0, "too_close_to_tell": 1}}, "all methods": {"on_each_member's_sign": {"agree": 3, "disagree": 0}, "on_each_pair's_order": {"agree": 2, "disagree": 0, "too_close_to_tell": 1}}, "r²SCAN+rVV10 against rev-vdW-DF2": {"on_each_member's_sign": {"agree": 3, "disagree": 0}, "on_each_pair's_order": {"agree": 2, "disagree": 0, "too_close_to_tell": 1}, "mean_difference": -0.29, "mean_absolute_difference_as_percent_of_the_mean_size": 9.7, "mean_absolute_difference_in_changes_between_members_as_percent_of_their_mean_size": 71.4}, "optB88-vdW against rev-vdW-DF2": {"on_each_member's_sign": {"agree": 3, "disagree": 0}, "on_each_pair's_order": {"agree": 2, "disagree": 0, "too_close_to_tell": 1}, "mean_difference": 0.147, "mean_absolute_difference_as_percent_of_the_mean_size": 4.9, "mean_absolute_difference_in_changes_between_members_as_percent_of_their_mean_size": 35.7}, "RPBE against rev-vdW-DF2": {"on_each_member's_sign": {"agree": 3, "disagree": 0}, "on_each_pair's_order": {"agree": 2, "disagree": 0, "too_close_to_tell": 1}, "mean_difference": 0.83, "mean_absolute_difference_as_percent_of_the_mean_size": 27.8, "mean_absolute_difference_in_changes_between_members_as_percent_of_their_mean_size": 121.4}}}]}